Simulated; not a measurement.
{"formula": "BiSbCl", "space_group": "C2/m", "property": "effective masses", "method": {"name": "r²SCAN+rVV10 without spin–orbit coupling or phonons, as the bare bands' conductivity masses, averaged over each edge's carriers at 300 K", "program": "The DFT code and BoltzTraP2 26.3.1"}, "notes": ["The layers lie in the ab plane.", "A carrier's mass is the harmonic mean over directions.", "The distance to the next band is the least at one k-point, among the states within 0.1 eV of the edge.", "Spin–orbit coupling on its heavy atoms can change the masses markedly.", "Coordinates of k are in the reciprocal axes of the conventional cell.", "The remaining notes are on the crystal's structure and ground state.", "The ground state's two gaps alone don't show whether spin–orbit coupling has inverted the bands.", "Without spin–orbit coupling, the gap in r²SCAN+rVV10 of a compound of Pb, Bi or Po can be far wider than the real one, as it is in PbTe and Bi₂Te₃.", "With spin–orbit coupling a gap in r²SCAN+rVV10 is usually too narrow, unless the bands are inverted, so it needn't be nearer the real one than the gap without."], "caution": "Some of these results are doubtful; see the notes after them.", "structure": {"cell": {"a": 11.199, "b": 4.383, "c": 8.656, "beta": 122.41}, "sites": [["Bi", "4i", 0.2086, 0, 0.2168], ["Sb", "4i", 0.1319, 0, 0.5197], ["Cl", "4i", 0.4081, 0, 0.1199]], "relaxed_in": "r²SCAN+rVV10", "starting_structure": "a calculated one from the Alexandria database"}, "values": {"electron_mass_mₑ": 0.25, "electron_masses_by_direction_mₑ": {"along b": 0.19, "at 4° from [10−1]": 0.21, "at 14° from [101]": 0.5}, "electron_mass_within_layers_mₑ": 0.21, "electron_density_of_states_mass_mₑ": 0.41, "effective_density_of_conduction_states_at_300_K_per_cm3": 6.6e+18, "conduction_bottom_at": "near k = (0.9, 0, −0.13)", "distance_to_the_next_conduction_band_eV": 0.75, "hole_mass_mₑ": 0.28, "hole_masses_by_direction_mₑ": {"along b": 0.12, "along [10−1]": 0.6, "at 17° from [101]": 1.2}, "hole_mass_within_layers_mₑ": 0.21, "hole_density_of_states_mass_mₑ": 0.44, "effective_density_of_valence_states_at_300_K_per_cm3": 7.4e+18, "valence_top_at": "zone-boundary point k = (1, 0, −0.5)", "distance_to_the_next_valence_band_eV": 0.16}, "ground_state": {"method": "r²SCAN+rVV10", "program": "dft", "energy_above_hull_meV_per_atom": 27, "magnetic_order": "none"}, "notes_on_the_results": {"notes": ["Spin–orbit coupling may invert these bands, which would make these masses false."], "on_the_method": {"known_error": "Spin–orbit coupling takes much of this crystal's gap, so these masses can be far off, which our tests don't cover."}}, "run_times": {"this_property": ["r²SCAN+rVV10 single point with band energies, 2 runs (6 atoms, 160 k-points): 9 s (bands at 1 k-point) and 16 s (bands at 86 k-points) on 4 vCPUs (Intel Xeon).", "r²SCAN+rVV10 single point with band energies, 4 runs (6 atoms, 160 k-points): from 5 s to 12 s (both of those: bands at 320 k-points) on 16 vCPUs, summing to 34 s.", "BoltzTraP2, band interpolation and Boltzmann transport (6 atoms, 3 bands, 585 irreducible k-points): 5 s on 4 vCPUs (AMD EPYC).", "Together these used 11 vCPU-minutes."]}}